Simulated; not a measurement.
{"formula": "Ca5Si2O8(CO3)", "space_group": "P2_1/c", "property": "relaxed structure and formation energy", "method": {"name": "r²SCAN", "program": "dft", "known_error": "On oxides and halides in our tests, it missed measured formation enthalpies by 0.07 eV per atom and volumes by 1% on average. Its competing phases and elements may have used any of our builds. Put on one zero, their energies agreed within 0.13 meV per atom in nine of ten, but about one magnetic run in fifty ended in another state."}, "notes": ["A learned potential took the relaxation's first steps, and DFT finished it. No distortion of lower symmetry was looked for, except any that an order of spins or orbitals brings, so the crystal may be unstable against one.", "The hull is built from a list of measured and predicted phases of these elements, in the same method. Most of those were relaxed by a learned potential and then loosely by DFT, which in a few left the potential's cell as it was.", "A label such as Ca1 counts that element's sites, in the structure's order.", "Our list of phases has no other structure of this formula, so none was compared.", "The gap in r²SCAN is typically 20 to 30% too narrow, by our tests."], "structure": {"cell": {"a": 14.145, "b": 6.687, "c": 10.456, "beta": 101.35}, "sites": [["Ca", "4e", 0.0445, 0.0608, 0.2602], ["Ca", "4e", 0.111, 0.7418, 0.0323], ["Ca", "4e", 0.3262, 0.0082, 0.1333], ["Ca", "4e", 0.3308, 0.0086, 0.5458], ["Ca", "4e", 0.4264, 0.6599, 0.3595], ["Si", "4e", 0.1044, 0.2497, 0.0266], ["Si", "4e", 0.4434, 0.223, 0.3666], ["C", "4e", 0.2196, 0.6994, 0.3114], ["O", "4e", 0.0305, 0.1617, 0.8991], ["O", "4e", 0.0337, 0.1523, 0.6162], ["O", "4e", 0.1288, 0.7181, 0.2924], ["O", "4e", 0.1653, 0.0686, 0.1095], ["O", "4e", 0.17, 0.0766, 0.4769], ["O", "4e", 0.2638, 0.6974, 0.2141], ["O", "4e", 0.2703, 0.688, 0.4289], ["O", "4e", 0.3887, 0.1667, 0.7349], ["O", "4e", 0.4031, 0.505, 0.8607], ["O", "4e", 0.418, 0.1641, 0.9948], ["O", "4e", 0.4406, 0.7415, 0.1265]], "relaxed_in": "r²SCAN", "before_relaxation": {"source": "a measured one from the Crystallography Open Database", "space_group": "P2_1/c", "cell": {"a": 14.156, "b": 6.712, "c": 10.484, "beta": 101.27}, "sites": [["Ca", "4e", 0.0442, 0.0599, 0.26], ["Ca", "4e", 0.1115, 0.7417, 0.0322], ["Ca", "4e", 0.3262, 0.007, 0.1316], ["Ca", "4e", 0.3307, 0.009, 0.5456], ["Ca", "4e", 0.4282, 0.663, 0.3599], ["Si", "4e", 0.1046, 0.2494, 0.0264], ["Si", "4e", 0.4433, 0.2241, 0.3658], ["C", "4e", 0.2196, 0.699, 0.3109], ["O", "4e", 0.031, 0.1617, 0.8994], ["O", "4e", 0.0338, 0.153, 0.6157], ["O", "4e", 0.129, 0.7183, 0.2912], ["O", "4e", 0.1654, 0.0695, 0.1093], ["O", "4e", 0.17, 0.0774, 0.4773], ["O", "4e", 0.2646, 0.6966, 0.2142], ["O", "4e", 0.2696, 0.6899, 0.4287], ["O", "4e", 0.3922, 0.1674, 0.7329], ["O", "4e", 0.403, 0.5027, 0.8599], ["O", "4e", 0.4164, 0.1628, 0.9921], ["O", "4e", 0.4404, 0.7416, 0.1235]]}}, "values": {"formation_energy_eV_per_atom": -3.096, "energy_above_hull_meV_per_atom": 0, "cohesive_energy_eV_per_atom": 6.18, "band_gap_eV": 5.33, "gap_is_direct": false, "least_direct_gap_eV": 5.35, "density_g_per_cm3": 3.05, "volume_Å3_per_atom": 12.76, "magnetic_order": "none", "dimensions_of_bonding": 3, "is_polar": false, "nearest_neighbours_Å": {"C–O": 1.27, "Si–O": 1.62, "Ca–O": 2.25}, "neighbours": {"Ca1": "8 O at 2.33 to 2.62 Å", "Ca2": "9 O at 2.35 to 3.05 Å and 1 Si at 2.99 Å [1 more O at 3.24 Å]", "Ca3 and Ca4": "7 O at 2.25 to 2.62 Å", "Ca5": "8 O at 2.27 to 2.84 Å [1 more O at 3.19 Å]", "Si1 and Si2": "4 O at 1.62 to 1.64 Å [SiO₄ tetrahedron, angles 104 to 115°]", "C": "3 O (1 at 1.27, 1 at 1.29 and 1 at 1.30 Å)", "O1, O4, O5, O8 and O9": "1 Si at 1.62 to 1.63 Å and 3 Ca at 2.25 to 2.59 Å", "O2": "1 Si at 1.64 Å and 4 Ca (3 at 2.34 to 2.43 and 1 at 3.05 Å)", "O3, O6 and O7": "1 C at 1.27 to 1.30 Å and 4 Ca at 2.46 to 2.72 Å", "O10 and O11": "1 Si at 1.63 to 1.64 Å and 4 Ca at 2.33 to 2.84 Å"}, "shortest_distances_of_other_pairs_Å": {"Ca–C": 2.88, "Ca–Si": 2.93, "Ca–Ca": 3.36}, "lowest_mixture_of_other_formulas": [{"formula": "Ca2SiO4", "space_group": "Pnma", "share_of_atoms": 0.737, "formation_energy_eV_per_atom": -3.327, "structure_is_from": "the Materials Project"}, {"formula": "CaCO3", "space_group": "R-3c", "share_of_atoms": 0.263, "formation_energy_eV_per_atom": -2.433, "structure_is_from": "the Materials Project"}], "energy_above_that_mixture_meV_per_atom": -4}, "measured": ["Measured at an unlisted temperature: a = 14.156 Å, b = 6.712 Å, c = 10.484 Å and β = 101.27° (Grice, The Canadian Mineralogist, 2005; COD 9004961). The relaxed volume is 0.7% smaller. In the measured cell, the relaxed fractional coordinates put every atom within 0.06 Å of its measured place.", "Measured: density 3.01 g/cm³ (spurrite).", "Measured: density 3 g/cm³ (paraspurrite).", "Measured: density 3024 kg/m³ (spurrite, X-ray).", "Measured: formation enthalpy -1410.1 kcal/mol (spurrite).", "Measured: formation enthalpy -1410.1 kcal/mol, or -3.2183 eV/atom (spurrite).", "Measured: volume 12.85 Å³/atom (diffraction)."], "notes_on_the_results": {"notes": ["Through its 7 to 9 O, each Ca shares faces with 4 to 5 Ca, edges with 1 to 2 Ca, 1 to 2 Si and 0 to 2 C, and corners with 3 to 8 Ca, 1 to 3 Si and 0 to 2 C. Through its 4 O, Si1 shares edges with 4 Ca, and corners with 5 Ca. Through its 4 O, Si2 shares edges with 4 Ca, and corners with 6 Ca. Through its 3 O, C shares edges with 3 Ca, and corners with 6 Ca.", "The formation energy is relative to fcc Ca, diamond Si, graphite and O₂ molecules.", "The relaxed crystal is itself among the listed phases, one from the Materials Project, and the Materials Project or the COD lists a sample in its space group.", "No moments survive from a start with parallel spins.", "The band gap is indirect, from the zone-boundary point k = (0, 0.5, 0) to Γ. The least direct gap lies at Γ. Here k is in the reciprocal axes of the conventional cell."]}, "run_times": {"relaxation_and_ground_state": ["The learned potential PET-MAD, first guess at the structure, which DFT may not use (76 atoms): 21 s on 4 vCPUs (AMD EPYC).", "r²SCAN single point, 2 runs (76 atoms): 37 s (50 k-points) and 43 s (12 k-points, spin-polarised) on 16 vCPUs (AMD EPYC).", "r²SCAN relaxation (76 atoms, 12 k-points, 5 steps): 37 s on 16 vCPUs (AMD EPYC).", "r²SCAN single point with band energies, 2 runs (76 atoms, 12 k-points): 42 s (bands at 25 k-points) and 73 s (bands at 48 k-points) on 16 vCPUs (AMD EPYC).", "Together these used 63 vCPU-minutes."]}}